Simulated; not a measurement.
{"title": "First ligand exchange, on amorphous SiO₂ with 4.1 OH per nm²: ZrCp(NMe₂)₃ binds at O–H and loses NMe₂ as HNMe₂", "sort": "first ligand exchange", "process": "Steps of this sort occur in a precursor's half-cycle of atomic layer deposition. These molecules and this surface are one of many combinations that were calculated for comparison, and need not be a working process.", "equation": "O–H* + ZrCp(NMe₂)₃ → O–Zr(C₅H₅)(NMe₂)₂* + HNMe₂", "notation": "A star marks what is bound to the surface. Cp is cyclopentadienyl and NMe₂ is dimethylamido.", "surface": "amorphous SiO₂ with 4.1 OH per nm²", "molecules": ["ZrCp(NMe₂)₃, (cyclopentadienyl)tris(dimethylamido)zirconium", "HNMe₂, dimethylamine"], "series": [{"series": "on several surfaces: ZrCp(NMe₂)₃ binds at X–H and loses NMe₂ as HNMe₂", "what_changes": "the surface", "here": "amorphous SiO₂ with 4.1 OH per nm²"}, {"series": "on amorphous SiO₂ with 4.1 OH per nm²: a precursor of Zr binds at O–H and loses NMe₂ as HNMe₂", "what_changes": "the rest of the precursor", "here": "ZrCp(NMe₂)₃"}, {"series": "on amorphous SiO₂ with 4.1 OH per nm²: ZrCp(NMe₂)₃ loses one NMe₂ after another, the first as it arrives from the gas", "what_changes": "the number of ligands already lost", "here": 0}], "method": {"slab": "The slab was cut from a glass that the learned potential PET-MAD-S 1.6 quenched from the melt, and that r²SCAN+rVV10 relaxed to zero stress. Its lower part is held, and the cut bonds there are capped with H or OH. That potential chose which silanols to condense, and annealed the top, and r²SCAN+rVV10 then chose among several forms. This is one patch of 1.5 nm² of one glass, whose sites differ from each other and from other patches'. It has strained small rings, and hollows about 5 Å deep. For this record DFT relaxed all but the 34 held atoms of the slab's 101 (Si₂₉H₁₂O₆₀), in a periodic cell of 12.05 by 12.04 Å at 91° (1.45 nm²) that is 32.5 Å high. Any DFT that went into making the slab beforehand, as for its lattice constants, was done in our DFT code, another plane-wave PAW code.", "dft": "Plane-wave PAW DFT in VASP 6.6.1, with a cutoff of 500 eV, the Γ point alone, Gaussian smearing of 0.01 eV and a dipole correction. Each gas is one molecule in a box, at the same cutoff. The PAW datasets are VASP's C_GW_new, H_GW, N_GW_new, O_GW_new, Si and Zr_sv_GW, whose projectors are applied in real space on slabs. Structures were converged on r²SCAN+rVV10's own forces, to 0.03 eV/Å unless a doubt says otherwise, by our optimiser, in which a learned potential only chooses the next point. Each energy is then a single point from a fresh start, with its total moment held at a whole number. Where a closed shell on a slab had orbitals that polarise easily, or a narrow gap, a start with opposed moments was tried too, and a triplet if that won, if the gap was narrow or, in r²SCAN+rVV10, if one atom had filled and empty levels close together. A molecule with a small gap was tried at other total moments. Other methods began from r²SCAN+rVV10's moments, and on a slab kept an open shell's total. The lowest state is given, and that search can miss a lower one. The values in HSE06-D3(BJ), rev-vdW-DF2 and RPBE are such single points on r²SCAN+rVV10's structures, and not those methods' own minima or saddles. RPBE has no dispersion term, so can put a state that dispersion binds, as it does a large adsorbed molecule, far too high. Short launches in RPBE start each run, seed its spins, and print the charges of r²SCAN+rVV10's orbitals, which they then hold still. Their energies and forces, of which VASP can warn, aren't used.", "search": "Paths were searched with the potential PET-MAD (PET-MAD-S 1.6, learned from r²SCAN without spin), with D3(BJ) added. From 24 choices of reacting atoms it relaxed 216 poses with the bonds half made, tried to climb from 32 of them to saddles, and drove the bonds from 20 other starts, and found 17 paths, repeats included. The choices were of these sorts: at an OH bonded to one Si, with that group's own hydrogen; at an OH bonded to one Si, with the proton of a neighbour, an OH bonded to one Si; at an OH bonded to one Si, with that group's own hydrogen, from a start that also touches an OH bonded to one Si. A second learned potential made 191 further searches for saddles and relaxed 200 poses of the adsorbed gas. The path that is given began as the second potential's proposal. 7 of the lowest paths were then tried in DFT. The record gives one that runs downhill from the gas if there is one, and otherwise the lowest, preferring those without side reactions. Each saddle has a negative curvature in DFT, and was followed down on both sides. A lower path, or another reaction altogether, may exist. Any barrier between the gas and the path's start wasn't searched for in DFT.", "zero_point_terms": "They are harmonic, from the vibrations of 13 atoms at and around the reacting bonds, with all the others held. Each is for r²SCAN+rVV10's own states, and needn't suit a method whose value is between others. None is given for a value whose free molecule isn't wholly among those atoms. DFT's are from central differences of 0.03 Å, which soften the turning of an X–H, so that a free H₂'s or HF's reads up to about 200i cm⁻¹. "}, "known_errors": ["This sort of step missed our check against measurements. Against 4 measured apparent activation energies, of silanes with silica's OH and of water with Al–CH₃, with zero-point terms added, r²SCAN+rVV10 was off by 0.27 eV on average (31% of their mean size), and too low in 2. On the same structures the error was 0.26 eV (30%) in HSE06-D3(BJ), 0.28 eV (33%) in rev-vdW-DF2, 0.48 eV (56%) in RPBE. Of 5 differences over 0.3 eV between those cases, r²SCAN+rVV10 had the right sign in 3, and was off by 0.45 eV (55%) on average. One reference was measured in supercritical CO₂, and one is our slope through two measured rates. No barrier of a metal precursor, or on a nitride, was checked. As a rough test of energies, one molecule's ligand exchanges in r²SCAN+rVV10 released this share of a whole cycle's measured heat, which includes the film's condensation: 72% for Al₂O₃. These checks, and any counts of repeated searches, are from calculations in our DFT code, another code. On our DFT code's structures for 81 cases, VASP's barriers and energies differed from that code's by a mean 0.016 eV in r²SCAN+rVV10 (1.4% of their mean size), by 0.009 eV or less in HSE06-D3(BJ) and RPBE (under 1%), and by 0.031 eV in rev-vdW-DF2 (3%). In the 38 quickest of 64 cases that were repeated whole, r²SCAN+rVV10's values differed by a median 0.013 eV (1%). But three of those searches ended with another path or site, and had values up to fourfold, or 1.5 eV, apart.", "In 97 random steps of this kind, searched with one potential, a second search with twice the tries found a path more than 0.1 eV lower, or one with no barrier, in 16, where barriers averaged 0.9 eV. Three slower ones hadn't ended, and neither search can find a mechanism that wasn't among its routes.", "In our DFT code, a finer k-mesh moved barriers and reaction energies by under 0.01 eV on average (under 1%), and by 0.17 eV at most.", "Energies are electronic ones, extrapolated to no smearing, with no zero-point, thermal or entropy terms and no spin–orbit coupling. They hold for this slab and coverage, and the slab's size wasn't varied for this case."], "doubts": ["Some of these results are doubtful; see the notes after them."], "reacting_bonds": {"site_and_mechanism": "at an OH bonded to one Si, with that group's own hydrogen", "bonds_to_form": ["H101–N123", "Zr102–O100"], "bonds_to_break": ["O100–H101"], "bonds_free_to_break_or_stay": ["Zr102–N123"]}, "outcome": "One saddle was found on the path.", "values": [{"quantity": "barrier, for a later part of the step", "definition": "The energy of the saddle less that of the path's start.", "eV": {"r²SCAN+rVV10": 0.37, "HSE06-D3(BJ)": 0.4, "rev-vdW-DF2": 0.4, "RPBE": 0.43}, "agreement": "The slab's 3 methods with dispersion span 0.03 eV, or 8% of r²SCAN+rVV10's value.", "zero_point_term_to_add_eV": {"r²SCAN+rVV10": 0.0}}, {"quantity": "saddle's energy from the gas, for a later part of the step", "definition": "The energy of the saddle less that of the reactants apart. It's negative where the saddle lies below the gas's level.", "eV": {"r²SCAN+rVV10": -1.28, "HSE06-D3(BJ)": -1.34, "rev-vdW-DF2": -1.19, "RPBE": 0.32}, "agreement": "The slab's 3 methods with dispersion agree on the sign, and span 0.15 eV, or 12% of r²SCAN+rVV10's value. RPBE, without dispersion, has the opposite sign to r²SCAN+rVV10."}, {"quantity": "reverse barrier, for a part of the step", "definition": "The energy of the saddle less that of the path's end.", "eV": {"r²SCAN+rVV10": 0.6, "HSE06-D3(BJ)": 0.51, "rev-vdW-DF2": 0.51, "RPBE": 0.53}, "agreement": "The slab's 3 methods with dispersion span 0.09 eV, or 15% of r²SCAN+rVV10's value.", "zero_point_term_to_add_eV": {"r²SCAN+rVV10": -0.04}}, {"quantity": "largest rise", "definition": "Each method's own largest rise from one state to a later one, between the reactants and the products, among the states that it calculated. In r²SCAN+rVV10 it's from the path's start to the saddle.", "eV": {"r²SCAN+rVV10": 0.37, "HSE06-D3(BJ)": 0.4, "rev-vdW-DF2": 0.4, "RPBE": 0.79}, "agreement": "The slab's 3 methods with dispersion span 0.03 eV, or 8% of r²SCAN+rVV10's value.", "zero_point_term_to_add_eV": {"r²SCAN+rVV10": 0.0}}, {"quantity": "adsorption energy", "definition": "The energy of the adsorbed complex less that of the reactants apart. It's negative where the gas binds, before it reacts. Only places near the reacting sites were searched.", "eV": null}, {"quantity": "reaction energy", "definition": "The energy of the products apart less that of the reactants apart. It's negative where the step releases energy. The surface after was relaxed from this path's end, and may not be in its lowest form.", "eV": {"r²SCAN+rVV10": -1.95, "HSE06-D3(BJ)": -2.07, "rev-vdW-DF2": -1.85, "RPBE": -1.1}, "agreement": "The slab's 3 methods with dispersion agree on the sign, and span 0.22 eV, or 11% of r²SCAN+rVV10's value. RPBE, without dispersion, has the same sign as r²SCAN+rVV10."}, {"quantity": "reaction energy to the lowest product found", "definition": "The same equation's energy, to the lowest product of a separate search over sites and conformers, which a learned potential proposed and DFT relaxed. No path to that product was calculated. This case's series take this value. Its route or site, before it relaxed: at an OH bonded to one Si, with that group's own hydrogen. In it O92 is bonded to Si71 and Zr102.", "eV": {"r²SCAN+rVV10": -2.04, "HSE06-D3(BJ)": -2.13, "rev-vdW-DF2": -1.95, "RPBE": -1.14}, "agreement": "The slab's 3 methods with dispersion agree on the sign, and span 0.18 eV, or 9% of r²SCAN+rVV10's value. RPBE, without dispersion, has the same sign as r²SCAN+rVV10."}, {"quantity": "reaction energy before anything leaves", "definition": "The energy of the path's end less that of the reactants apart.", "eV": {"r²SCAN+rVV10": -1.88, "HSE06-D3(BJ)": -1.85, "rev-vdW-DF2": -1.7, "RPBE": -0.21}, "agreement": "The slab's 3 methods with dispersion agree on the sign, and span 0.18 eV, or 10% of r²SCAN+rVV10's value. RPBE, without dispersion, has the same sign as r²SCAN+rVV10."}, {"quantity": "desorption energy of what leaves", "definition": "The energy of the products apart less that of the path's end. It includes the surface's relaxation afterwards, and no barrier to it was searched for.", "eV": {"r²SCAN+rVV10": -0.07, "HSE06-D3(BJ)": -0.22, "rev-vdW-DF2": -0.15, "RPBE": -0.88}, "agreement": "The slab's 3 methods with dispersion agree on the sign, and span 0.15 eV. RPBE, without dispersion, has the same sign as r²SCAN+rVV10.", "zero_point_term_to_add_eV": {"r²SCAN+rVV10": -0.11}}], "notes": ["In the potential, 1 of the 17 paths that were found reached the product with no saddle.", "The first search's path had its top at -1.28 eV from the reactants apart in r²SCAN+rVV10, and a saddle at which none of the step's bonds was clearly changing. So the search was repeated from another seed. That gave a path whose saddles and end reach -1.86 eV, and whose last energy, with any further reactions, is -1.29 eV. It was less sound or not clearly better, so this record gives the first. The first's last energy is -1.95 eV.", "No rate is given, since the barrier or the vibrations that were calculated don't support one.", "HSE06-D3(BJ)'s exact exchange is on VASP's coarser grid (PRECFOCK = Fast). "], "states": {"about": "All of these are r²SCAN+rVV10's, unless a key names another method. An atom's number is its place in the cell, and a bonded neighbour is any atom within about 1.3 times the sum of the covalent radii, which at a saddle can be a mere contact. Energies count from the surface before the step, with any arriving gas far away. An imaginary wavenumber is from DFT's curvature along a direction that the optimiser's model gave, so its size is roughly a lower limit. Stiff vibrations are the harmonic ones above 1300 cm⁻¹, of the atoms around the reacting bonds alone. A slab's gap and edges are those of the whole thin slab at its k-points, surface states and underside included, so they aren't the material's own. Where a molecule has no bound empty level, its LUMO is a state of its box. The dipole is the whole cell's, and is positive where its positive end is on top. Bader's charges are from VASP's smooth valence density, in basins that critic2 found, and in tests lay up to 0.23 e from those of our DFT code (about 6% of Si's, and 10% of H's). Bader's charges are left out where their basins were doubtful, and on a slab with covalent bonds between like atoms, where their signs can mislead. Hirshfeld's are on another scale, and are usually several times smaller. ", "in_order": [{"state": "the surface before the step", "is": "a minimum", "lengths_Å": {"O100–H101": 0.96}, "stiff_vibrations_per_cm": [3837], "bonded_neighbours_Å": {"O100": "H101 0.96, Si79 1.63", "H101": "O100 0.96"}, "bader_charges_e": {"O100": -1.49, "H101": 0.7}, "hirshfeld_charges_e": {"O100": -0.26, "H101": 0.2}, "gap_eV": {"r²SCAN+rVV10": 6.21, "HSE06-D3(BJ)": 7.32}, "band_edges_from_the_vacuum_eV": {"r²SCAN+rVV10": {"highest_filled": -8.14, "lowest_empty": -1.94}, "HSE06-D3(BJ)": {"highest_filled": -9.1, "lowest_empty": -1.78}}, "dipole_e_Å": -0.5}, {"state": "the arriving gas", "is": "a molecule of ZrC₁₁H₂₃N₃", "lengths_Å": {"Zr102–N123": 2.07}, "bonded_neighbours_Å": {"Zr102": "N114 2.06, N132 2.06, N123 2.07, C106 2.54, C107 2.56, C105 2.57, C104 2.59, C103 2.59", "N123": "C122 1.44, C124 1.45, Zr102 2.07"}, "hirshfeld_charges_e": {"N123": -0.27}, "homo_lumo_gap_eV": {"r²SCAN+rVV10": 3.53, "HSE06-D3(BJ)": 4.4}}, {"state": "the adsorbed complex", "is": "a minimum off the path, the lowest that was found with the gas whole, which may lie at another site", "energy_eV": -0.92, "lengths_Å": {"Zr102–N123": 2.08, "Zr102–O98": 3.25, "H128–H101": 1.87}, "bonded_neighbours_Å": {"O98": "H99 0.98, Si74 1.60", "H101": "O100 0.97", "Zr102": "N132 2.06, N123 2.08, N114 2.09, C107 2.54, C103 2.55, C106 2.56, C104 2.58, C105 2.59", "N123": "C124 1.44, C122 1.45, Zr102 2.08", "H128": "C124 1.11"}, "hirshfeld_charges_e": {"O98": -0.28, "H101": 0.16, "N123": -0.25, "H128": 0.02}, "gap_eV": {"r²SCAN+rVV10": 2.77, "HSE06-D3(BJ)": 3.58}, "dipole_e_Å": -0.46}, {"state": "the path's start", "is": "a minimum", "energy_eV": -1.65, "lengths_Å": {"H101–N123": 1.06, "Zr102–O100": 4.18, "O100–H101": 1.61, "Zr102–N123": 2.29}, "bonded_neighbours_Å": {"O100": "Si79 1.57", "H101": "N123 1.06", "Zr102": "N114 2.01, N132 2.06, N123 2.29, C105 2.50, C106 2.52, C104 2.52, C107 2.55, C103 2.56, C113 2.80", "N123": "H101 1.06, C122 1.48, C124 1.48, Zr102 2.29"}, "bader_charges_e": {"O100": -1.53, "H101": 0.55, "Zr102": 2.24, "N123": -1.27, "sum over the atoms from the gas": 0.37}, "hirshfeld_charges_e": {"O100": -0.37, "H101": 0.07, "N123": -0.15}, "gap_eV": {"r²SCAN+rVV10": 4.01, "HSE06-D3(BJ)": 4.91}, "dipole_e_Å": 0.24}, {"state": "the saddle", "is": "a saddle", "energy_eV": -1.28, "lengths_Å": {"H101–N123": 1.03, "Zr102–O100": 3.2, "O100–H101": 1.9, "Zr102–N123": 2.36}, "angles_deg": {"O100–H101–N123": 132, "Zr102–N123–H101": 98, "H101–O100–Zr102": 58, "N123–Zr102–O100": 56}, "bonded_neighbours_Å": {"O100": "Si79 1.57", "H101": "N123 1.03", "Zr102": "N114 2.01, N132 2.06, N123 2.36, C106 2.52, C105 2.52, C104 2.54, C107 2.55, C103 2.56, C113 2.75", "N123": "H101 1.03, C124 1.48, C122 1.48, Zr102 2.36"}, "hirshfeld_charges_e": {"O100": -0.41, "H101": 0.09, "N123": -0.14}, "gap_eV": {"r²SCAN+rVV10": 3.54, "HSE06-D3(BJ)": 4.43}, "dipole_e_Å": 0.14}, {"state": "the path's end", "is": "a minimum", "energy_eV": -1.88, "lengths_Å": {"H101–N123": 1.02, "Zr102–O100": 2.25, "O100–H101": 2.21, "Zr102–N123": 2.52}, "bonded_neighbours_Å": {"O100": "Si79 1.60, Zr102 2.25", "H101": "N123 1.02", "Zr102": "N114 2.03, N132 2.11, N123 2.52, O100 2.25, C104 2.53, C105 2.55, C103 2.56, C106 2.56, C107 2.58, C113 2.77", "N123": "H101 1.02, C124 1.48, C122 1.48, Zr102 2.52"}, "hirshfeld_charges_e": {"O100": -0.39, "H101": 0.1, "N123": -0.13}, "gap_eV": {"r²SCAN+rVV10": 3.19, "HSE06-D3(BJ)": 3.96}, "dipole_e_Å": -0.04}, {"state": "the surface after the step", "is": "a minimum", "lengths_Å": {"Zr102–O100": 2.06}, "bonded_neighbours_Å": {"O100": "Si79 1.61, Zr102 2.06", "Zr102": "N114 2.02, N132 2.11, O100 2.06, C106 2.51, C105 2.51, C104 2.52, C103 2.53, C107 2.53, C113 2.78"}, "hirshfeld_charges_e": {"O100": -0.4}, "gap_eV": {"r²SCAN+rVV10": 3.85, "HSE06-D3(BJ)": 4.79}, "band_edges_from_the_vacuum_eV": {"r²SCAN+rVV10": {"highest_filled": -5.42, "lowest_empty": -1.57}, "HSE06-D3(BJ)": {"highest_filled": -6.0, "lowest_empty": -1.21}}, "dipole_e_Å": 0.0}, {"state": "the leaving gas", "is": "a molecule of C₂H₇N", "lengths_Å": {"H101–N123": 1.01}, "bonded_neighbours_Å": {"H101": "N123 1.01", "N123": "H101 1.01, C122 1.45, C124 1.45"}, "bader_charges_e": {"H101": 0.4, "N123": -1.14}, "hirshfeld_charges_e": {"H101": 0.1, "N123": -0.17}, "homo_lumo_gap_eV": {"r²SCAN+rVV10": 5.13, "HSE06-D3(BJ)": 5.61}}]}, "structures": {"about": "Positions in Å of the reacting groups and the atoms that hold them, with the vacuum along +z. The slab is periodic in its plane, so two bonded atoms may be printed a cell apart. The minima and saddles are r²SCAN+rVV10's.", "the path's start": "Si79 11.22 6.57 14.90; O100 11.14 5.35 15.89; H101 12.40 4.57 16.50; Zr102 14.71 5.15 18.05; C103 13.57 7.41 18.45; C104 14.66 7.31 19.35; C105 14.38 6.27 20.27; C106 13.12 5.71 19.92; C107 12.62 6.42 18.79; H108 13.48 8.08 17.61; H109 15.55 7.92 19.33; H110 15.02 5.94 21.08; H111 12.63 4.90 20.44; H112 11.70 6.21 18.25; C113 16.53 5.19 15.92; N114 15.84 6.18 16.75; C115 16.28 7.53 16.45; H116 16.27 5.32 14.86; H117 17.62 5.25 16.03; H118 16.24 4.16 16.20; H119 16.28 7.69 15.36; H120 17.30 7.70 16.80; H121 15.61 8.26 16.90; C122 12.42 3.01 17.80; N123 13.15 3.93 16.90; C124 13.70 3.18 15.74; H125 11.64 2.48 17.24; H126 13.11 2.27 18.22; H127 11.96 3.57 18.60; H128 14.43 2.44 16.08; H129 12.89 2.65 15.22; H130 14.17 3.87 15.05; C131 17.24 3.36 18.71; N132 15.83 3.67 18.93; C133 15.32 2.91 20.04; H134 17.38 2.31 18.41; H135 17.82 3.52 19.64; H136 17.68 3.98 17.93; H137 15.38 1.82 19.85; H138 15.88 3.10 20.97; H139 14.26 3.14 20.24", "the saddle": "Si79 11.28 6.56 14.90; O100 11.40 5.34 15.88; H101 12.39 3.78 16.31; Zr102 13.94 5.40 17.82; C103 13.16 7.78 18.36; C104 14.19 7.47 19.28; C105 13.72 6.43 20.12; C106 12.41 6.09 19.70; C107 12.06 6.93 18.62; H108 13.22 8.51 17.56; H109 15.17 7.92 19.33; H110 14.28 5.96 20.92; H111 11.78 5.33 20.15; H112 11.14 6.90 18.06; C113 15.61 5.23 15.64; N114 15.24 6.29 16.57; C115 16.09 7.45 16.46; H116 15.54 5.58 14.61; H117 16.62 4.84 15.83; H118 14.91 4.38 15.72; H119 16.21 7.73 15.40; H120 17.10 7.24 16.85; H121 15.67 8.30 16.99; C122 11.63 3.11 18.03; N123 12.80 3.44 17.19; C124 13.65 2.25 16.97; H125 11.08 2.26 17.62; H126 11.96 2.86 19.04; H127 10.97 3.98 18.07; H128 13.98 1.86 17.93; H129 13.09 1.47 16.44; H130 14.54 2.51 16.40; C131 16.81 4.38 18.70; N132 15.37 4.25 18.76; C133 14.99 3.42 19.88; H134 17.29 3.41 18.52; H135 17.21 4.78 19.64; H136 17.11 5.06 17.90; H137 15.38 2.40 19.77; H138 15.39 3.81 20.83; H139 13.90 3.35 19.99", "the path's end": "Si79 11.21 6.65 14.95; O100 11.12 5.55 16.11; H101 10.22 3.77 17.08; Zr102 12.05 5.59 18.16; C103 12.14 8.14 18.37; C104 12.60 7.60 19.60; C105 11.51 6.97 20.23; C106 10.38 7.10 19.38; C107 10.77 7.83 18.24; H108 12.74 8.66 17.64; H109 13.61 7.65 19.98; H110 11.53 6.47 21.18; H111 9.39 6.73 19.59; H112 10.14 8.09 17.40; C113 14.04 4.63 16.49; N114 13.85 5.84 17.26; C115 14.98 6.73 17.19; H116 14.15 4.84 15.41; H117 14.93 4.07 16.82; H118 13.19 3.95 16.59; H119 15.23 6.97 16.14; H120 15.88 6.27 17.62; H121 14.79 7.66 17.72; C122 8.98 4.09 18.65; N123 10.31 3.77 18.09; C124 10.68 2.39 18.46; H125 8.26 3.30 18.44; H126 9.07 4.22 19.74; H127 8.61 5.02 18.22; H128 10.67 2.29 19.54; H129 9.97 1.68 18.02; H130 11.69 2.17 18.10; C131 14.31 4.11 19.83; N132 12.89 4.29 19.59; C133 12.18 3.89 20.79; H134 14.54 3.05 20.06; H135 14.66 4.70 20.69; H136 14.90 4.40 18.96; H137 12.33 2.82 21.01; H138 12.53 4.44 21.68; H139 11.11 4.07 20.71"}, "notes_on_the_results": {"doubts": ["At the path's start O100–H101 parted already. No saddle was located for that, and one may lie higher.", "The products apart lie below the path's end, so the surface or the molecule has rearranged, and the desorption energy is no plain binding energy.", "Another proposed path, which might be lower, came to nothing in DFT. It reacted in another way first.", "One of the potential's lowest adsorbed complexes reacted as DFT relaxed it, by this step or another, so there may be a way with no barrier, or a deeper well before the saddle.", "At the saddle none of the step's own bonds is clearly forming or breaking: each is either well beyond a bond's length or little changed by the unstable mode, in which H135 moves most. So it's either a very loose saddle or that of another motion on the way, such as a group's turning. Values that rest on it are this path's, and a better path may lie lower.", "The barrier counts from the path's start, in which a bond has already changed, and which lies 0.73 eV below the whole adsorbed gas."]}, "run_times": ["search for the step's paths with the learned potential PET-MAD and D3(BJ), 2 runs (139 atoms): 6,987 to 12,557 s each on 16 vCPUs (AMD EPYC).", "first guesses at the step's saddles with the learned potential PET-MAD and D3(BJ), 2 runs (139 atoms): 686 to 715 s each on 16 vCPUs (AMD EPYC).", "searches for saddles and their ends with a learned potential, and not DFT, 6 runs (139 atoms): 33 to 463 s each on one shared H100.", "relaxations with a learned potential, and not DFT, 3 runs (129 to 139 atoms): 26 to 56 s each on one shared H100.", "checks of the proposed structures with the learned potential PET-MAD and D3(BJ), 3 runs (139 atoms): 102 to 407 s each on 8 vCPUs (AMD EPYC, Intel Xeon).", "search for the lowest product with the learned potential PET-MAD and D3(BJ) (139 atoms): 885 s on 16 vCPUs (AMD EPYC).", "single points of a molecule or a capped cluster in HSE06-D3(BJ), ωB97M-V, r²SCAN+rVV10, in a triple-zeta basis, in PySCF (38 atoms): 483 s on 16 vCPUs (AMD EPYC).", "single points of a molecule or a capped cluster in HSE06-D3(BJ), ωB97M-V, r²SCAN+rVV10, in a triple-zeta basis, in PySCF (10 atoms): 28 s on 8 vCPUs (AMD EPYC)."]}